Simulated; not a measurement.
{"title": "N₂H₄(g) → N₂H₃* + H*, at an adatom and the nearest rest atom (bare In and bare N) on InN(000-1)-2×2 with In adatoms", "sort": "dissociative adsorption", "process": "epitaxy on InN from the vapour, or its doping, pretreatment or contamination", "equation": "N₂H₄(g) → N₂H₃* + H*", "surface": "InN(000-1)-2×2 with In adatoms: the face that ends in N, with one adatom over a hollow and one rest atom in each 2×2 unit. It is clean. The site is an adatom and the nearest rest atom (In and N), which are bare. In the equation, * marks a group on the surface.", "molecules": ["hydrazine"], "series": [{"series": "dissociative adsorption, as the crystal changes (reaction: N₂H₄(g) → N₂H₃* + H*; face: (000-1)-2×2 with metal adatoms; cover of the other sites: none; site: an adatom and the nearest rest atom)", "what_changes": "the crystal", "here": "InN, at an adatom and the nearest rest atom (bare In and bare N)"}, {"series": "dissociative adsorption, as the reaction changes (crystal: InN; face: (000-1)-2×2 with metal adatoms; cover of the other sites: none; at an adatom and the nearest rest atom (bare In and bare N))", "what_changes": "the reaction", "here": "N₂H₄(g) → N₂H₃* + H*"}, {"series": "dissociative adsorption, as the face changes (reaction: N₂H₄(g) → N₂H₃* + H*; crystal: InN; cover of the other sites: none)", "what_changes": "the face", "here": "(000-1)-2×2 with metal adatoms, at an adatom and the nearest rest atom (bare In and bare N)"}], "method": {"slab": "The slab has 8 atomic layers, and was built at the bulk's r²SCAN+rVV10 lattice constants. Its lowest two layers are held, as is the underside's ending of H on three dangling bonds in four and NH₃ on the fourth. The top's reconstruction and cover were chosen, and weren't tested against others. For this record DFT relaxed all but the 45 held atoms of the slab's 120 (In₅₁N₅₁H₁₈), in a periodic cell of 12.25 by 12.25 Å at 120° (1.30 nm²) that is 27.5 Å high.", "dft": "Plane-wave PAW DFT in our DFT code, with a cutoff of 510 eV (around which the plane waves fade out), a 2×2 mesh of k-points shifted from Γ by 0.5 and 0.5 of a step, Gaussian smearing of 0.02 eV and a dipole correction. Each gas is one molecule in a box, at the same cutoff. Structures were converged on r²SCAN+rVV10's own forces, to 0.03 eV/Å unless a doubt says otherwise, by our optimiser, in which a learned potential only chooses the next point. Each energy is then a single point with a search for lower electronic states, magnetic ones included. The values in HSE06-D3(BJ), rev-vdW-DF2 and RPBE are such single points on r²SCAN+rVV10's structures, and not those methods' own minima or saddles. RPBE has no dispersion term, so can put a state that dispersion binds, as it does a large adsorbed molecule, far too high.", "search": "Paths were searched with the potential PET-MAD (PET-MAD-S 1.6, learned from r²SCAN without spin), with D3(BJ) added. From 2 choices of reacting atoms it relaxed 98 poses with the bonds half made, tried to climb from 7 of them to saddles, and drove the bonds from 10 other starts, and found 12 paths, repeats included. The choices were of these sorts: N₂H₃ goes to the In adatom and H to the N rest atom; N₂H₃ goes to the N rest atom and H to the In adatom. 3 of the lowest paths were then tried in DFT. The record gives one that runs downhill from the gas if there is one, and otherwise the lowest, preferring those without side reactions. Each saddle has a negative curvature in DFT, and was followed down on both sides. A lower path, or another reaction altogether, may exist. Any barrier between the gas and the path's start wasn't searched for in DFT.", "zero_point_terms": "They are harmonic, from the vibrations of 14 atoms at and around the reacting bonds, with all the others held. Each is for r²SCAN+rVV10's own states, and needn't suit a method whose value is between others.", "warnings": "The optimiser's points go through the program's interface for dynamics, which can warn of a trajectory's energy whenever the search jumps to an unrelated structure. A real change of electronic state at a given structure shows against its single point, and is then listed as a doubt."}, "known_errors": ["This sort of step missed our check against measurements. Against 3 measured activation energies of hydrides' and HCl's sticking on Si(001) and Ge(001), with zero-point terms added and the lowest of our mechanisms for each, r²SCAN+rVV10 was off by 0.33 eV on average (98% of their mean size), and too low in each. On the same structures the error was 0.26 eV (77%) in HSE06-D3(BJ), 0.21 eV (62%) in rev-vdW-DF2, 0.19 eV (57%) in RPBE. An apparent activation energy of sticking is only a rough measure of the saddle's energy from the gas.", "In 94 random steps of this kind, a second search with two to four times the tries found a path more than 0.1 eV lower, or one with no barrier, in 6, where barriers averaged 1.0 eV. Six slower ones hadn't ended, and neither search can find a mechanism that wasn't among its routes.", "On our structures, mostly of non-metals, VASP's single points repeated 133 of r²SCAN+rVV10's barriers to 0.008 eV on average (1% of their mean size), and 159 reaction energies to 0.012 eV (1%). A finer k-mesh moved such values by under 0.01 eV on average (under 1%), and by 0.17 eV at most.", "Energies are electronic ones, extrapolated to no smearing, with no zero-point, thermal or entropy terms and no spin–orbit coupling. They hold for this slab and coverage, and the slab's size wasn't varied for this case."], "reacting_bonds": {"site_and_mechanism": "N₂H₃ goes to the In adatom and H to the N rest atom", "bonds_to_form": ["N122–In119", "H123–N3"], "bonds_to_break": ["N122–H123"]}, "outcome": "One saddle was found on the path.", "values": [{"quantity": "barrier", "definition": "The energy of the saddle less that of the path's start.", "eV": {"r²SCAN+rVV10": 0.28, "HSE06-D3(BJ)": 0.34, "rev-vdW-DF2": 0.21, "RPBE": 0.27}, "agreement": "The slab's 3 methods with dispersion span 0.13 eV, or 46% of r²SCAN+rVV10's value.", "zero_point_term_to_add_eV": {"r²SCAN+rVV10": -0.15}}, {"quantity": "saddle's energy from the gas", "definition": "The energy of the saddle less that of the reactants apart. It's negative where the saddle lies below the gas's level.", "eV": {"r²SCAN+rVV10": -1.24, "HSE06-D3(BJ)": -1.2, "rev-vdW-DF2": -1.09, "RPBE": -0.47}, "agreement": "The slab's 3 methods with dispersion agree on the sign, and span 0.15 eV, or 12% of r²SCAN+rVV10's value. RPBE, without dispersion, has the same sign as r²SCAN+rVV10.", "zero_point_term_to_add_eV": {"r²SCAN+rVV10": -0.07}}, {"quantity": "reverse barrier", "definition": "The energy of the saddle less that of the path's end.", "eV": {"r²SCAN+rVV10": 1.26, "HSE06-D3(BJ)": 1.42, "rev-vdW-DF2": 1.17, "RPBE": 1.4}, "agreement": "The slab's 3 methods with dispersion span 0.25 eV, or 20% of r²SCAN+rVV10's value.", "zero_point_term_to_add_eV": {"r²SCAN+rVV10": -0.09}}, {"quantity": "adsorption energy", "definition": "The energy of the path's start less that of the reactants apart. It's negative where the gas binds, before it reacts. Only places near the reacting sites were searched.", "eV": {"r²SCAN+rVV10": -1.52, "HSE06-D3(BJ)": -1.55, "rev-vdW-DF2": -1.3, "RPBE": -0.74}, "agreement": "The slab's 3 methods with dispersion agree on the sign, and span 0.25 eV, or 16% of r²SCAN+rVV10's value. RPBE, without dispersion, has the same sign as r²SCAN+rVV10.", "zero_point_term_to_add_eV": {"r²SCAN+rVV10": 0.07}}, {"quantity": "reaction energy", "definition": "The energy of the path's end less that of the reactants apart. It's negative where the step releases energy. The product is the minimum in which this path ends, and may not be the lowest.", "eV": {"r²SCAN+rVV10": -2.5, "HSE06-D3(BJ)": -2.62, "rev-vdW-DF2": -2.25, "RPBE": -1.87}, "agreement": "The slab's 3 methods with dispersion agree on the sign, and span 0.37 eV, or 15% of r²SCAN+rVV10's value. RPBE, without dispersion, has the same sign as r²SCAN+rVV10.", "zero_point_term_to_add_eV": {"r²SCAN+rVV10": 0.02}}], "rate_constants": {"about": "log₁₀ of rates in s⁻¹ over one saddle at one site, by harmonic transition-state theory. Each takes its method's energies, and r²SCAN+rVV10's quantum vibrations of the atoms that the zero-point terms cover, with those under 50 cm⁻¹ raised to that. The spread is that of the methods with dispersion. It isn't the whole error, since tunnelling, other paths, anharmonic motion and the other atoms' entropy are left out. None is given where a barrier is too low for the theory, or from a molecule that the method binds by under 3kT. They haven't been checked against measurements, and aren't rates of growth or etching.", "tables": [{"of": "From the path's start over the saddle. The molecule can desorb instead, so this doesn't rank gases by how readily they react.", "rates": [{"celsius": 400, "log10_per_second": {"r²SCAN+rVV10": 11.6, "HSE06-D3(BJ)": 11.1, "rev-vdW-DF2": 12.1, "RPBE": 11.6}, "spread_in_decades": 1.0}, {"celsius": 550, "log10_per_second": {"r²SCAN+rVV10": 11.8, "HSE06-D3(BJ)": 11.4, "rev-vdW-DF2": 12.2, "RPBE": 11.8}, "spread_in_decades": 0.8}, {"celsius": 700, "log10_per_second": {"r²SCAN+rVV10": 12.0, "HSE06-D3(BJ)": 11.6, "rev-vdW-DF2": 12.3, "RPBE": 12.0}, "spread_in_decades": 0.7}]}, {"of": "Backwards from the path's end over the saddle.", "rates": [{"celsius": 400, "log10_per_second": {"r²SCAN+rVV10": 3.3, "HSE06-D3(BJ)": 2.1, "rev-vdW-DF2": 4.0, "RPBE": 2.2}, "spread_in_decades": 1.9}, {"celsius": 550, "log10_per_second": {"r²SCAN+rVV10": 4.9, "HSE06-D3(BJ)": 3.9, "rev-vdW-DF2": 5.5, "RPBE": 4.0}, "spread_in_decades": 1.6}, {"celsius": 700, "log10_per_second": {"r²SCAN+rVV10": 6.0, "HSE06-D3(BJ)": 5.2, "rev-vdW-DF2": 6.5, "RPBE": 5.3}, "spread_in_decades": 1.3}]}]}, "states": {"about": "All of these are r²SCAN+rVV10's, unless a key names another method. An atom's number is its place in the cell, and a bonded neighbour is any atom within about 1.3 times the sum of the covalent radii, which at a saddle can be a mere contact. Energies count from the surface before the step, with any arriving gas far away. An imaginary wavenumber is from DFT's curvature along a direction that the optimiser's model gave, so its size is a lower limit. Stiff vibrations are the harmonic ones above 1300 cm⁻¹, of the atoms around the reacting bonds alone. A slab's gap and edges are those of the whole thin slab at its k-points, surface states and underside included, so they aren't the material's own. Those points omit Γ, so they can overstate even the slab's gap, and serve only to compare states. Where a molecule has no bound empty level, its LUMO is a state of its box. The dipole is the whole cell's, and is positive where its positive end is on top.", "in_order": [{"state": "the surface before the step", "is": "a minimum", "bonded_neighbours_Å": {"N3": "In15 2.07, In17 2.07, In13 2.07", "In119": "N10 2.21, N6 2.21, N7 2.21"}, "bader_charges_e": {"N3": -1.46, "In119": 1.24}, "gap_eV": {"r²SCAN+rVV10": 0.55, "HSE06-D3(BJ)": 0.95}, "band_edges_from_the_vacuum_eV": {"r²SCAN+rVV10": {"highest_filled": -4.68, "lowest_empty": -4.13}, "HSE06-D3(BJ)": {"highest_filled": -4.74, "lowest_empty": -3.79}}, "dipole_e_Å": -0.01}, {"state": "the arriving gas", "is": "a molecule of N₂H₄", "lengths_Å": {"N122–H123": 1.01}, "stiff_vibrations_per_cm": [1306, 1338, 1673, 1688, 3439, 3452, 3548, 3554], "bonded_neighbours_Å": {"N122": "H123 1.01, H124 1.02, N121 1.43", "H123": "N122 1.01"}, "bader_charges_e": {"N122": -0.69, "H123": 0.35}, "homo_lumo_gap_eV": {"r²SCAN+rVV10": 5.76, "HSE06-D3(BJ)": 6.3}}, {"state": "the path's start", "is": "a minimum", "energy_eV": -1.52, "lengths_Å": {"N122–In119": 2.32, "H123–N3": 3.49, "N122–H123": 1.02}, "stiff_vibrations_per_cm": [1480, 1626, 1708, 2965, 3415, 3429, 3511], "bonded_neighbours_Å": {"N3": "In15 2.09, In13 2.09, In17 2.10", "In119": "N10 2.21, N6 2.22, N7 2.23, N122 2.32", "N122": "H124 1.02, H123 1.02, N121 1.46, In119 2.32", "H123": "N122 1.02"}, "bader_charges_e": {"N3": -1.48, "In119": 1.44, "N122": -0.77, "H123": 0.41, "sum over the atoms from the gas": 0.13}, "gap_eV": {"r²SCAN+rVV10": 0.56, "HSE06-D3(BJ)": 0.97}, "dipole_e_Å": 0.33}, {"state": "the saddle", "is": "a saddle", "energy_eV": -1.24, "lengths_Å": {"N122–In119": 2.33, "H123–N3": 1.41, "N122–H123": 1.25}, "angles_deg": {"H123–N122–In119": 104, "N122–H123–N3": 169}, "imaginary_wavenumber_per_cm": 1103, "stiff_vibrations_per_cm": [1388, 1497, 1580, 1668, 3402, 3456, 3510], "bonded_neighbours_Å": {"N3": "In15 2.11, In13 2.12, In17 2.12", "In119": "N7 2.22, N6 2.22, N122 2.33, N10 2.38", "N122": "H124 1.02, H123 1.25, N121 1.44, In119 2.33", "H123": "N122 1.25"}, "bader_charges_e": {"N3": -1.48, "In119": 1.38, "N122": -0.79, "H123": 0.49, "sum over the atoms from the gas": 0.08}, "gap_eV": {"r²SCAN+rVV10": 0.51, "HSE06-D3(BJ)": 0.98}, "dipole_e_Å": 0.14}, {"state": "the path's end", "is": "a minimum", "energy_eV": -2.5, "lengths_Å": {"N122–In119": 2.11, "H123–N3": 1.02, "N122–H123": 5.05}, "stiff_vibrations_per_cm": [1428, 1656, 3366, 3452, 3489, 3524], "bonded_neighbours_Å": {"N3": "H123 1.02, In15 2.13, In13 2.13, In17 2.16", "In119": "N122 2.11, N7 2.26, N10 2.32, N6 2.34", "N122": "H124 1.01, N121 1.43, In119 2.11", "H123": "N3 1.02"}, "bader_charges_e": {"N3": -1.42, "In119": 1.44, "N122": -0.76, "H123": 0.35, "sum over the atoms from the gas": -0.02}, "gap_eV": {"r²SCAN+rVV10": 0.26, "HSE06-D3(BJ)": 0.8}, "dipole_e_Å": -0.29}]}, "structures": {"about": "Positions in Å of the reacting groups and the atoms that hold them, with the vacuum along +z. The slab is periodic in its plane, so two bonded atoms may be printed a cell apart. The minima and saddles are r²SCAN+rVV10's.", "the path's start": "N3 1.04 1.81 17.73; N6 4.01 3.65 17.76; N7 1.16 5.29 17.76; N10 3.99 6.91 17.81; In13 1.97 0.12 16.92; In15 -0.88 1.77 16.93; In17 1.99 3.46 16.86; In119 3.05 5.26 18.94; N121 2.35 2.47 20.29; N122 2.12 3.88 20.56; H123 1.13 4.06 20.39; H124 2.29 4.04 21.55; H125 1.74 2.21 19.49; H126 3.29 2.43 19.88", "the saddle": "N3 1.08 1.88 17.75; N6 4.01 3.62 17.65; N7 1.14 5.27 17.68; N10 3.96 6.85 17.88; In13 1.97 0.13 16.96; In15 -0.88 1.78 16.96; In17 2.01 3.48 16.72; In119 2.92 5.02 18.98; N121 2.77 2.06 20.46; N122 1.96 3.12 19.92; H123 1.43 2.53 18.95; H124 1.23 3.30 20.60; H125 3.22 1.61 19.66; H126 3.53 2.46 21.01", "the path's end": "N3 1.02 1.78 17.56; N6 4.00 3.66 17.79; N7 1.19 5.29 17.83; N10 4.01 6.94 17.78; In13 2.02 0.02 16.87; In15 -0.99 1.77 16.87; In17 2.06 3.54 16.89; In119 3.05 5.32 19.13; N121 5.47 4.90 20.69; N122 4.08 5.03 20.96; H123 1.02 1.78 18.58; H124 3.98 5.84 21.56; H125 5.61 4.00 20.24; H126 5.85 5.59 20.04"}, "run_times": ["relaxations with the learned potential PET-MAD and D3(BJ) (120 atoms): 22 s on 8 vCPUs (Intel Xeon).", "search for the step's paths with the learned potential PET-MAD and D3(BJ) (126 atoms): 3,231 s on 16 vCPUs (AMD EPYC).", "r²SCAN+rVV10 relaxation in our DFT code, with the learned potential PET-MAD choosing the steps, 4 runs (120 to 126 atoms): 111 to 229 s each on 16 vCPUs (Intel Xeon).", "r²SCAN+rVV10 single point in our DFT code, with a search for lower electronic states, 7 runs (120 to 126 atoms): 196 to 501 s each on 16 vCPUs (AMD EPYC, AMD EPYC 9755, Intel Xeon, Intel Xeon 6975P-C).", "r²SCAN+rVV10 relaxation of a molecule in our DFT code, with the learned potential PET-MAD choosing the steps (6 atoms): 17 s on 8 vCPUs (AMD EPYC).", "r²SCAN+rVV10 single point of a molecule in our DFT code, with a search for lower electronic states (6 atoms): 16 s on 8 vCPUs (AMD EPYC).", "r²SCAN+rVV10 search for saddles and their ends in our DFT code, with the learned potential PET-MAD choosing the steps (126 atoms): 1,611 s on 16 vCPUs (AMD EPYC).", "rev-vdW-DF2 single point of a molecule in our DFT code, with a search for lower electronic states (6 atoms): 9 s on 8 vCPUs (AMD EPYC).", "RPBE single point of a molecule in our DFT code, with a search for lower electronic states (6 atoms): 6 s on 8 vCPUs (AMD EPYC).", "HSE06-D3(BJ) single point of a molecule in our DFT code, with a search for lower electronic states (6 atoms): 14 s on 8 vCPUs (AMD EPYC).", "rev-vdW-DF2 single point in our DFT code, with a search for lower electronic states (120 atoms): 331 s on 16 vCPUs (AMD EPYC 9755).", "RPBE single point in our DFT code, with a search for lower electronic states (120 atoms): 250 s on 16 vCPUs (AMD EPYC 9755).", "HSE06-D3(BJ) single point in our DFT code, with a search for lower electronic states (120 atoms): 28 s on one H100.", "rev-vdW-DF2 single points on 3 structures in our DFT code, with a search for lower electronic states (126 atoms): 565 s on 16 vCPUs (AMD EPYC).", "RPBE single points on 3 structures in our DFT code, with a search for lower electronic states (126 atoms): 1,286 s on 16 vCPUs (Intel Xeon).", "HSE06-D3(BJ) single points on 3 structures in our DFT code, with a search for lower electronic states (126 atoms): 79 s on one H100.", "r²SCAN+rVV10 force constants by finite differences in our DFT code, 4 runs (120 to 126 atoms): 1,480 to 3,300 s each on 16 vCPUs (AMD EPYC, AMD EPYC 9755, Intel Xeon).", "r²SCAN+rVV10 force constants by finite differences in our DFT code (6 atoms): 58 s on 8 vCPUs (AMD EPYC)."]}